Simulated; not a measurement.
{"material": "amorphous SiO₂/largely crystalline HfO₂ with an oxide layer of 75% Sm and 25% Rb", "family": "dipole layers between amorphous silica and largely crystalline hafnia", "design": {"dopant": "Rb", "codopant": "Sm", "share": 75}, "added_cations_1e14_per_cm2": {"Rb": 1.81, "Sm": 5.44}, "method": "Learned potentials made this structure. NEP89 quenched the two films, and PET-MAD relaxed them, and then, with every mass set to 25 u, melted the middle of the stack at 5000 K, held it at 3200 K for 4.5 ps, cooled it to 1400 K in 9 ps and then to 100 K, and relaxed it. r²SCAN in our DFT code at 500 eV (PAW, Γ point, dipole correction) then relaxed it for up to 12 steps, towards 0.12 eV/Å. Atoms tagged 0 stayed where the potentials put them, and those tagged 2 moved as one body. The undoped stacks' and crystalline oxides' values were calculated beforehand in our DFT code, with the same PAW files. A threshold shift is the vacuum step of a blank, which is the same stack with a layer of HfO₂, less this stack's. The learned potential is poor for open 4f shells, so it melted Y in place of Sm, and only the DFT relaxation tells the two apart. There Sm is trivalent, with its 4f electrons held in the core, so their levels are left out of the gap.", "check_against_measurements": "This method missed its check: for six elements, differences between mean shifts were 0.32 V off, where 0.25 was allowed and predicting no change gives 0.44. That supports a large change's direction, and not its size. The other quantities are unchecked. No measured shift was compared for Rb. No measured shift was compared for Sm.", "limits": "There is no silicon channel, gate metal or fixed charge, and the layer was put at the interface by hand. The potentials have no explicit long-range electrostatics. PET-MAD's energies favour large dipoles more than r²SCAN's do, so it probably exaggerates differences between layers. The slab's free faces can set its gap. The melt's height is fixed by an assumed volume for each oxide, which the added thickness mostly repeats.", "note": "This is one small glass. Its step scatters from glass to glass by 0.6 to 1.2 V, depending on the layer, so only the mean of many is a prediction. A state's shares are as our DFT code divides it among the atoms, and another division would give other shares.", "caution": "Some of these results are doubtful; see the notes after them.", "zero_of_the_shifts": "The blank only adds HfO₂ to HfO₂, which should shift nothing, yet its vacuum step lies 0.26 ± 0.05 V from that of the stack with no layer, for an unknown cause. So the zero of these shifts is unsure by about that much, and those from the blank were mostly more negative than the measured ones.", "threshold_shift_of_all_cells_V": {"mean": -0.799, "standard_error": 0.088, "cells": 126, "mean_from_the_stack_with_no_layer": -0.53}, "r2SCAN": {"vacuum_step_hafnia_less_silica_eV": -0.627, "slab_gap_eV": 3.64, "highest_filled_state_shares": {"O": 0.94, "Si": 0.03, "Hf": 0.0, "Sm": 0.03, "Rb": 0.0}, "lowest_empty_state_shares": {"O": 0.54, "Si": 0.03, "Hf": 0.06, "Sm": 0.31, "Rb": 0.06}, "threshold_shift_V": -0.768, "largest_force_left_eV_per_angstrom": 0.084, "dopants": {"Rb": {"effective_coordination_number": 7.26, "oxygen_bond_angstrom": 3.047, "share_of_its_oxygens_on_Si": 0.82, "share_of_its_oxygens_on_Hf": 0.18}, "Sm": {"effective_coordination_number": 5.24, "oxygen_bond_angstrom": 2.322, "share_of_its_oxygens_on_Si": 0.29, "share_of_its_oxygens_on_Hf": 0.67}}, "Si_O_Si_bridges": 46, "oxygens_on_one_Si": 5, "O_O_bonds": 0}, "structure_from_the_learned_potentials": {"cell_angstrom": [10.5, 10.5, 29.0], "elements": "O O Si O Si O O O O O Si Si O O O O O O O Si O O Si O O O O O Si O O O O Si O Si O Si O O Si O O O Si O O O Si O Si Si Si Si Si O O O O O O O O O Si Si Si Si O Si O Si O O O Hf O O O O O O O Hf Hf O O O O O Hf Hf O O O O O O Hf Hf O O Hf O Hf O O Hf Hf O Hf Hf O O Hf O Hf O O Hf O O O O O O Hf O Hf O O Hf O O O Hf O Hf Hf O O Hf Hf O Sm O O O O Sm Sm Rb O O O Rb O Sm O O Sm Sm", "tags": "111011001000011111000100110010101011101010011011010000000011000001111111212212121112222111212211112111111221122112221222212122221122111211222112111111111111111111", "positions_angstrom": [[1.791, 3.343, 11.788], [10.228, 4.676, 9.344], [1.309, 0.701, 9.122], [2.556, 7.418, 8.52], [1.79, 1.713, 11.777], [6.367, 2.219, 13.592], [2.048, 0.667, 7.692], [3.734, 3.728, 5.759], [1.339, 9.618, 9.634], [0.396, 8.59, 7.475], [4.088, 7.032, 8.169], [5.14, 9.681, 6.64], [4.251, 5.845, 7.082], [5.684, 7.468, 14.544], [4.317, 7.665, 12.13], [7.618, 3.808, 12.232], [0.171, 7.323, 9.733], [0.908, 5.714, 11.52], [7.866, 5.01, 7.37], [4.957, 4.532, 6.443], [5.914, 10.472, 7.842], [8.256, 0.009, 9.009], [1.022, 4.642, 8.333], [4.654, 8.32, 7.379], [6.596, 0.879, 11.536], [6.564, 9.047, 10.157], [7.579, 8.41, 7.671], [7.849, 2.363, 8.109], [9.661, 0.243, 12.638], [9.134, 9.117, 5.598], [0.363, 0.894, 11.78], [1.551, 3.405, 7.421], [7.047, 4.38, 9.7], [1.189, 8.236, 8.823], [10.263, 9.967, 13.936], [10.207, 5.92, 10.412], [8.72, 1.423, 13.287], [7.139, 3.821, 8.189], [3.593, 5.295, 11.54], [9.204, 5.132, 5.227], [2.157, 4.729, 11.076], [6.347, 9.361, 5.565], [3.873, 10.435, 5.967], [2.223, 4.794, 9.435], [7.057, 9.854, 11.511], [7.524, 7.031, 5.484], [6.391, 9.092, 12.774], [10.363, 1.418, 8.96], [2.306, 0.413, 6.109], [2.269, 1.396, 10.238], [7.704, 5.474, 5.821], [7.001, 9.549, 8.665], [0.225, 5.644, 5.614], [2.143, 3.384, 5.879], [7.676, 8.526, 6.045], [5.615, 3.677, 7.66], [6.231, 4.824, 5.415], [2.024, 1.841, 5.376], [4.773, 6.717, 9.598], [8.53, 2.083, 10.768], [0.423, 7.21, 5.158], [0.58, 5.734, 7.208], [1.295, 9.807, 5.443], [1.266, 4.502, 5.05], [0.193, 8.676, 5.883], [4.743, 6.394, 11.191], [7.422, 4.944, 11.144], [8.736, 1.533, 9.284], [8.751, 5.943, 11.103], [7.44, 2.128, 12.329], [2.562, 1.208, 13.075], [5.057, 8.405, 13.406], [9.262, 6.842, 22.115], [0.614, 2.716, 20.056], [7.513, 9.595, 23.889], [5.766, 8.306, 23.509], [1.802, 7.828, 19.023], [2.267, 4.322, 21.926], [4.158, 1.152, 16.223], [4.017, 1.912, 23.948], [0.071, 4.617, 15.41], [7.303, 0.039, 16.331], [5.723, 2.639, 17.911], [9.269, 3.064, 23.514], [0.514, 0.478, 22.415], [5.771, 4.314, 21.929], [0.518, 1.912, 23.942], [4.046, 9.375, 14.231], [0.499, 10.455, 20.155], [5.734, 5.598, 18.374], [9.264, 8.307, 23.508], [9.128, 9.556, 19.752], [4.01, 9.596, 23.883], [7.514, 7.155, 23.936], [0.803, 1.294, 16.187], [4.166, 8.279, 19.894], [3.85, 5.505, 20.291], [9.351, 8.072, 18.591], [7.514, 5.723, 22.409], [5.734, 9.452, 19.938], [7.464, 0.327, 20.125], [9.3, 0.485, 18.173], [4.024, 1.505, 18.408], [5.606, 0.008, 18.23], [2.358, 9.46, 19.839], [4.012, 7.157, 23.935], [4.015, 4.352, 23.881], [2.264, 4.06, 19.808], [7.716, 6.869, 18.625], [0.51, 9.598, 23.88], [4.013, 5.726, 22.409], [8.975, 4.218, 16.433], [7.698, 2.973, 19.439], [7.519, 1.91, 23.95], [4.015, 0.478, 22.421], [0.516, 4.353, 23.877], [3.435, 6.788, 18.675], [5.768, 9.565, 21.931], [2.265, 6.845, 22.111], [5.769, 3.061, 23.516], [2.268, 1.593, 22.127], [2.361, 0.16, 18.235], [5.764, 6.839, 22.119], [2.332, 5.204, 18.076], [2.262, 9.568, 21.925], [9.267, 4.318, 21.926], [2.268, 3.064, 23.511], [5.768, 1.589, 22.134], [0.652, 1.472, 18.381], [4.034, 0.333, 20.274], [9.265, 1.593, 22.13], [7.516, 0.476, 22.422], [0.549, 5.315, 20.289], [10.152, 3.219, 17.87], [6.859, 7.664, 17.048], [2.264, 8.309, 23.505], [7.582, 5.437, 20.288], [5.912, 4.104, 19.673], [0.514, 5.728, 22.404], [7.519, 4.351, 23.884], [9.259, 9.568, 21.929], [9.482, 4.136, 19.714], [7.34, 1.33, 18.12], [0.515, 7.157, 23.931], [5.432, 5.98, 16.139], [8.076, 2.391, 16.42], [4.131, 2.999, 19.859], [4.105, 7.626, 17.008], [7.312, 8.268, 20.043], [5.786, 2.784, 15.471], [1.974, 4.006, 16.314], [8.426, 6.978, 13.91], [7.186, 4.768, 15.629], [6.215, 5.929, 11.648], [8.694, 9.728, 11.779], [1.683, 8.555, 12.23], [4.064, 4.28, 15.628], [5.554, 9.259, 16.255], [2.36, 2.683, 18.074], [8.94, 5.363, 18.073], [9.22, 0.675, 15.573], [2.556, 0.408, 15.034]]}, "structure_after_r2SCAN": {"cell_angstrom": [10.5, 10.5, 29.0], "elements": "O O Si O Si O O O O O Si Si O O O O O O O Si O O Si O O O O O Si O O O O Si O Si O Si O O Si O O O Si O O O Si O Si Si Si Si Si O O O O O O O O O Si Si Si Si O Si O Si O O O Hf O O O O O O O Hf Hf O O O O O Hf Hf O O O O O O Hf Hf O O Hf O Hf O O Hf Hf O Hf Hf O O Hf O Hf O O Hf O O O O O O Hf O Hf O O Hf O O O Hf O Hf Hf O O Hf Hf O Sm O O O O Sm Sm Rb O O O Rb O Sm O O Sm Sm", "tags": "111011001000011111000100110010101011101010011011010000000011000001111111212212121112222111212211112111111221122112221222212122221122111211222112111111111111111111", "positions_angstrom": [[1.755, 3.354, 11.727], [10.229, 4.663, 9.341], [1.316, 0.694, 9.12], [2.556, 7.418, 8.52], [1.797, 1.728, 11.726], [6.362, 2.237, 13.39], [2.048, 0.667, 7.692], [3.734, 3.728, 5.759], [1.342, 9.615, 9.637], [0.396, 8.59, 7.475], [4.088, 7.032, 8.169], [5.14, 9.681, 6.64], [4.251, 5.845, 7.082], [5.566, 7.442, 14.397], [4.326, 7.718, 11.967], [7.746, 3.828, 12.183], [0.172, 7.32, 9.715], [0.894, 5.718, 11.506], [7.866, 5.01, 7.37], [4.957, 4.532, 6.443], [5.914, 10.472, 7.842], [8.266, 0.005, 8.993], [1.022, 4.642, 8.333], [4.654, 8.32, 7.379], [6.67, 0.875, 11.391], [6.596, 9.011, 10.145], [7.579, 8.41, 7.671], [7.849, 2.363, 8.109], [9.708, 0.247, 12.589], [9.134, 9.117, 5.598], [0.374, 0.899, 11.688], [1.551, 3.405, 7.421], [7.039, 4.38, 9.693], [1.189, 8.236, 8.823], [10.384, 10.034, 13.889], [10.2, 5.924, 10.392], [8.737, 1.416, 13.2], [7.139, 3.821, 8.189], [3.584, 5.308, 11.534], [9.204, 5.132, 5.227], [2.15, 4.746, 11.058], [6.347, 9.361, 5.565], [3.873, 10.435, 5.967], [2.227, 4.823, 9.42], [7.093, 9.848, 11.479], [7.524, 7.031, 5.484], [6.377, 9.155, 12.755], [10.375, 1.411, 8.919], [2.306, 0.413, 6.109], [2.298, 1.41, 10.199], [7.704, 5.474, 5.821], [7.001, 9.549, 8.665], [0.225, 5.644, 5.614], [2.143, 3.384, 5.879], [7.676, 8.526, 6.045], [5.615, 3.677, 7.66], [6.231, 4.824, 5.415], [2.024, 1.841, 5.376], [4.808, 6.663, 9.556], [8.577, 2.111, 10.716], [0.423, 7.21, 5.158], [0.58, 5.734, 7.208], [1.295, 9.807, 5.443], [1.266, 4.502, 5.05], [0.193, 8.676, 5.883], [4.752, 6.378, 11.147], [7.442, 4.959, 11.122], [8.755, 1.526, 9.244], [8.735, 5.997, 11.048], [7.501, 2.142, 12.202], [2.544, 1.261, 13.044], [5.012, 8.434, 13.278], [9.114, 6.854, 22.026], [0.427, 2.737, 20.014], [7.364, 9.607, 23.799], [5.617, 8.318, 23.419], [1.604, 7.851, 18.944], [2.118, 4.334, 21.836], [3.975, 1.071, 16.189], [3.868, 1.924, 23.858], [-0.173, 4.672, 15.255], [7.034, 0.218, 16.22], [5.555, 2.667, 17.866], [9.12, 3.076, 23.424], [0.366, 0.49, 22.325], [5.622, 4.326, 21.839], [0.37, 1.924, 23.852], [3.943, 9.373, 14.048], [0.344, 10.471, 20.068], [5.577, 5.621, 18.295], [9.115, 8.319, 23.418], [8.977, 9.568, 19.659], [3.861, 9.608, 23.793], [7.365, 7.167, 23.846], [0.677, 1.469, 16.154], [4.018, 8.299, 19.733], [3.692, 5.528, 20.189], [9.163, 8.13, 18.44], [7.366, 5.735, 22.319], [5.589, 9.45, 19.861], [7.324, 0.341, 20.039], [9.147, 0.508, 18.074], [3.876, 1.512, 18.367], [5.473, 0.05, 18.194], [2.201, 9.473, 19.75], [3.863, 7.169, 23.845], [3.866, 4.364, 23.791], [2.123, 4.078, 19.731], [7.533, 6.904, 18.532], [0.361, 9.61, 23.79], [3.864, 5.738, 22.319], [8.806, 4.277, 16.37], [7.555, 3.012, 19.362], [7.37, 1.922, 23.86], [3.866, 0.49, 22.331], [0.368, 4.365, 23.787], [3.216, 6.805, 18.568], [5.62, 9.577, 21.841], [2.116, 6.857, 22.021], [5.62, 3.073, 23.426], [2.119, 1.605, 22.037], [2.182, 0.163, 18.146], [5.616, 6.851, 22.029], [2.194, 5.182, 17.976], [2.113, 9.58, 21.835], [9.118, 4.33, 21.836], [2.119, 3.076, 23.422], [5.619, 1.601, 22.044], [0.492, 1.515, 18.367], [3.877, 0.336, 20.19], [9.116, 1.605, 22.04], [7.367, 0.488, 22.332], [0.41, 5.35, 20.192], [10.047, 3.301, 17.801], [6.667, 7.705, 16.974], [2.115, 8.321, 23.415], [7.428, 5.461, 20.199], [5.746, 4.136, 19.597], [0.365, 5.74, 22.314], [7.37, 4.363, 23.794], [9.11, 9.58, 21.839], [9.331, 4.198, 19.638], [7.176, 1.382, 18.088], [0.366, 7.169, 23.841], [5.182, 5.914, 16.01], [7.953, 2.455, 16.4], [3.99, 3.01, 19.818], [3.823, 7.617, 16.868], [7.176, 8.282, 19.976], [5.657, 2.66, 15.337], [1.731, 3.887, 16.183], [8.316, 6.878, 13.908], [7.042, 4.77, 15.53], [6.206, 5.897, 11.642], [8.728, 9.699, 11.782], [1.653, 8.439, 12.239], [3.867, 4.147, 15.447], [5.313, 9.304, 16.159], [2.208, 2.674, 18.093], [8.785, 5.426, 17.996], [9.076, 0.695, 15.536], [2.301, 0.304, 14.986]]}, "notes_on_the_results": {"known_limit": "Where our DFT code holds a lanthanide's 4f shell in the core, it uses pslibrary's PAW files with an added f projector. That projector was set by agreement with VASP, so a repeat in VASP isn't wholly independent. "}, "run_times": ["melt and quench of 2 cells with the learned potential PET-MAD, 64 runs (162 atoms): 2,104 to 6,999 s each on 4 vCPUs (AMD EPYC, Intel Xeon).", "r²SCAN relaxation in our DFT code, 127 runs (162 atoms): 196 to 1,359 s each on 16 vCPUs (AMD EPYC, Intel Xeon).", "HSE06 single point in our DFT code, 4 runs (162 atoms): 490 to 1,117 s each on 16 vCPUs (AMD EPYC, Intel Xeon)."]}